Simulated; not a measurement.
{"formula": "GaPSeS3", "space_group": "P1", "property": "point defect", "of": {"defect": "S vacancy", "site": ["S", "1a", 0.3552, 0.8577, 0.2605]}, "method": {"name": "DD-RSH-CAM supercell at one k-point, with the atoms held where r²SCAN left them after a search in PBEsol, and corrected for its size", "program": "VASP 6.6.1, with our DFT code for the band gap and the permittivities, and pydefect 0.10.1 for the correction", "known_error": "Seven anion vacancies' levels were 0.2 eV from measured ones on average."}, "notes": ["Only the nearest neighbours are listed, so longer bonds may be left out.", "The remaining notes are on the crystal's structure and ground state.", "The gap in r²SCAN is typically 20 to 30% too narrow, by our tests."], "caution": "Some of these results are doubtful; see the notes after them.", "structure": {"cell": {"a": 5.611, "b": 5.718, "c": 5.937, "alpha": 117.49, "beta": 118.06, "gamma": 90.1}, "sites": [["Ga", "1a", 0, 0, 0], ["P", "1a", 0.2567, 0.7616, 0.5057], ["Se", "1a", 0.8854, 0.4092, 0.2509], ["S", "1a", 0.1543, 0.0935, 0.7446], ["S", "1a", 0.3552, 0.8577, 0.2605], ["S", "1a", 0.5937, 0.6569, 0.7444]], "relaxed_in": "r²SCAN", "starting_structure": "a calculated one from the Open Quantum Materials Database"}, "values": {"host_band_gap_eV": 3.67, "stable_charges": [2, 1, 0, -1, -2], "transition_levels": [{"charges": "+2/+1", "above_valence_band_eV": 0.89, "below_conduction_band_eV": 2.78}, {"charges": "+1/0", "above_valence_band_eV": 1.02, "below_conduction_band_eV": 2.65}, {"charges": "0/-1", "above_valence_band_eV": 2.68, "below_conduction_band_eV": 0.99}, {"charges": "-1/-2", "above_valence_band_eV": 2.93, "below_conduction_band_eV": 0.74}]}, "ground_state": {"method": "r²SCAN", "program": "our DFT code", "energy_above_hull_meV_per_atom": 3, "magnetic_order": "none"}, "notes_on_the_results": {"notes": ["Charges from +2 to −2 were calculated, in a supercell of 48 atoms whose images lie 11.2 Å apart. There, at one mean-value k-point, away from Γ, VASP relaxed 16 defect structures with PBEsol, and then, with r²SCAN, the best at each charge that the defect held. A relaxation stops, often at its first step in the second functional, once it is predicted to gain under 4 meV more in the first or 8 meV in the second, and that gain is counted. One that runs out of steps may have up to 50 meV left. The size correction (after Kumagai and Oba) uses a static permittivity of 7.6 to 9.2 by axis. Of three sites it is on the one that is lowest at a charge of +2, by 0.02 and 0.14 eV in PBEsol. Its other charges were started only there, and on another site its levels may differ.", "VASP then ran DD-RSH-CAM on five of the defect's structures and on the perfect cell, with the atoms held. Those are the states that were stable in r²SCAN or might become so, and the hybrid hasn't tested any other charge. The valence-band top is the perfect cell's highest level, moved by r²SCAN's step from its k-point to the true top, and the gap of 3.7 eV is DD-RSH-CAM's by our DFT code. DD-RSH-CAM's share of exact exchange falls from 100% at short range to 18% at long range, which is the inverse of the crystal's electronic permittivity, and is half way between at 0.4 Å.", "As the Fermi level rises through the gap, the defect's charge goes from +2 to +1, then 0, then −1, then −2. (+2/+1) lies 0.89 eV above the valence-band top and 2.78 eV below the conduction-band bottom. (+1/0) lies 1.02 eV above the valence-band top and 2.65 eV below the conduction-band bottom. (0/−1) lies 2.68 eV above the valence-band top and 0.99 eV below the conduction-band bottom. (−1/−2) lies 2.93 eV above the valence-band top and 0.74 eV below the conduction-band bottom.", "Counting from the valence-band top, the study from r²SCAN's energies, in HSE06's gap of 3.1 eV, has (+2/0) at 0.60 eV; (0/−1) at 2.19 eV; (−1/−2) at 2.50 eV. That puts (+2/0) 2.53 eV, (0/−1) 0.94 eV and (−1/−2) 0.63 eV below HSE06's conduction-band bottom.", "At a charge of +2, one Ga atom nearby moves 1.2 Å away from the site, and then has 3 S at 2.23 to 2.65 Å and 1 Se at 2.38 Å. At a charge of +1, with one unpaired electron and 75% of the atoms' spin on one P, one Se and one S, one Ga atom nearby moves 1.2 Å away from the site, and then has 3 S at 2.23 to 2.63 Å and 1 Se at 2.38 Å. At a charge of 0, its nearest P (at first 2.05 Å away) moves about 0.25 Å inwards, and its nearest Ga (at first 2.30 Å away) moves about 0.3 Å inwards. At a charge of −1, with one unpaired electron and 41% of the atoms' spin on one Ga, its nearest P (at first 2.05 Å away) moves about 0.2 Å inwards, and its nearest Ga (at first 2.30 Å away) moves about 0.35 Å inwards. At a charge of −2, its nearest P (at first 2.05 Å away) moves about 0.15 Å inwards, and its nearest Ga (at first 2.30 Å away) moves about 0.55 Å inwards.", "The charge +1 is stable by only 0.07 eV, which is within this method's error, so it may not be stable at all."]}, "run_times": {"this_property": ["Our DFT code, r²SCAN DFPT permittivity and Born charges with their ground state (6 atoms, 120 k-points, further k-points of its own for the field's response): 13 s on 16 vCPUs (AMD EPYC).", "Our DFT code, RPA@r²SCAN dielectric matrix at one q-point with its ground state (6 atoms, 4 k-points, 1,285 empty bands, 150 eV screening cutoff): 20 s on 16 vCPUs (Intel Xeon).", "Our DFT code, DD-RSH-CAM single point (6 atoms, 4×4×4 k-mesh): 51 s on 16 vCPUs (Intel Xeon).", "Our DFT code, DD-RSH-CAM's screened stand-in single point with band energies (6 atoms, 4×4×4 k-mesh, bands at 2 k-points): 59 s on 16 vCPUs (Intel Xeon).", "Our DFT code, r²SCAN single point (6 atoms, 4×4×4 k-mesh): 14 s on 4 vCPUs (Intel Xeon).", "Our DFT code, HSE06 single point with band energies (6 atoms, 4×4×4 k-mesh, bands at 2 k-points): 35 s on 16 vCPUs (AMD EPYC).", "Our DFT code, r²SCAN single point with band energies (6 atoms, 5×5×5 k-mesh, bands at 4 k-points): 23 s on 4 vCPUs (Intel Xeon).", "Our DFT code, r²SCAN DFPT Γ-point phonons, permittivity and Born charges with their ground state (6 atoms, 120 k-points, further k-points of its own for the field's response): 30 s on 16 vCPUs (AMD EPYC).", "pydefect, finite-size charge corrections, 20 runs: 2 to 3 s each on 4 vCPUs, summing to 47 s.", "Its runs, timed or not, include those on the perfect crystal, and the semilocal search for the defect's structures."]}}